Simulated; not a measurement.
{"formula": "Fr2Na3H5", "space_group": "C2/m", "property": "spin–orbit splittings at the band edges", "method": {"name": "r²SCAN with spin–orbit coupling", "program": "dft", "known_error": "In our tests on 11 semiconductors with no atom heavier than tellurium, r²SCAN's split-off energies were typically 5% under the measured ones (in Carrier and Wei, arXiv:cond-mat/0403409), while its gaps are usually too narrow, and its spin splittings have had only one test against measurement (Sakano et al., arXiv:1205.3005)."}, "notes": ["The bands, and so the gap, were made self-consistent with spin–orbit coupling, with no atom moved.", "The crystal has an inversion, which with time reversal keeps every level twofold, so no band's spins are split.", "Coordinates of k are in the reciprocal axes of the conventional cell.", "The remaining notes are on the crystal's structure and ground state.", "Nearly all the compounds of Fr from which the hull is built are copies of like elements' compounds, so a missing competing phase is likelier than usual.", "The gap in r²SCAN is typically 20 to 30% too narrow, by our tests."], "values": {"r²SCAN_gap_without_the_coupling_eV": 3.49, "r²SCAN_gap_with_the_coupling_eV": 3.48, "valence_top_at": "zone-boundary point k = (1, 0, −0.5)", "conduction_bottom_at": "near k = (1, 0.41, −0.5)", "valence_spin_splitting_meV": 0, "valence_spin_splitting_coefficient_α_eV_Å": 0, "conduction_spin_splitting_meV": 0, "conduction_spin_splitting_coefficient_α_eV_Å": 0}, "structure": {"cell": {"a": 13.862, "b": 4.022, "c": 9.049, "beta": 116.57}, "sites": [["Fr", "4i", 0.1874, 0, 0.7411], ["Na", "2a", 0, 0, 0], ["Na", "4i", 0.4401, 0, 0.6885], ["H", "2d", 0, 0.5, 0.5], ["H", "4i", 0.1292, 0, 0.2949], ["H", "4i", 0.4097, 0, 0.0692]], "relaxed_in": "r²SCAN", "starting_structure": "a guess, made by putting other elements into another crystal's structure, with its cell estimated from like compounds, by learned potentials and a fit to DFT's volumes"}, "ground_state": {"method": "r²SCAN", "program": "dft", "energy_above_hull_meV_per_atom": 37, "magnetic_order": "none"}, "notes_on_the_results": {"notes": ["Without the coupling, neither edge is a threefold level that lies clear of the other bands, so no split-off energy is given."]}, "run_times": {"this_property": ["r²SCAN+SOC single point with band energies (10 atoms, 48 k-points, with a search for the band edges over many further k-points): 2.0 min on 16 vCPUs (Intel Xeon)."]}}